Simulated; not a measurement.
{"formula": "La3Au4Si4", "space_group": "Immm", "property": "optical response and colour of a metal", "method": {"name": "r²SCAN", "program": "dft", "known_error": "In our tests on 21 metals, its reflectance near 633 nm missed the measured one by 4 percentage points in the median, but by 19 to 28 in copper, TiN and AuAl₂, and in an earlier test by 38 in VN."}, "notes": ["The spectrum is that of independent particles, without local fields or spin–orbit coupling. The free electrons' damping isn't calculated, but taken as 0.1 eV. The transitions between bands are smeared by 0.1 eV, and their lifetimes, which would smooth peaks and dips, are left out.", "A reflectance is a flat surface's at normal incidence, and the colour is that of its mirror reflection in daylight. They and ε are means over polarisations. The film is free-standing and has that mean ε, and the sunlight is AM1.5G. The sphere is far smaller than the wavelength, and a value for a range is a mean over photon energy.", "r²SCAN puts the filled d bands of Au too high, so any transitions from them begin too low, in a true metal by some tenths of an eV. r²SCAN misplaces the f levels of La, so the transitions from or to them are unreliable.", "The lowest plasmon is taken as the first energy at which ε₁ rises through zero with an ε₂ under 2, or under 5 if that zero is sharp. The strongest peak of energy loss can lie far higher. Over 8 eV ε₁ often grazes zero, so the plasmon can be many eV wide, and another zero could have counted. Its energy hasn't been tested against measurement."], "caution": "The crystal's structure or ground state is in some doubt; see the notes after the results.", "structure": {"cell": {"a": 4.497, "b": 7.07, "c": 14.667}, "sites": [["La", "2a", 0, 0, 0], ["La", "4j", 0.5, 0, 0.3688], ["Au", "8l", 0, 0.3044, 0.3387], ["Si", "4h", 0, 0.1716, 0.5], ["Si", "4i", 0, 0, 0.2163]], "relaxed_in": "r²SCAN", "starting_structure": "a guess, made by putting other elements into a structure that a learned potential had relaxed, and scaling its cell"}, "values": {"unscreened_plasma_energy_of_free_electrons_eV": 2.59, "least_unscreened_plasma_energy_over_polarisations_eV": 1.81, "polarisation_of_plasmon_and_onset": "along a", "lowest_plasmon_eV": 13.62, "interband_onset_eV": null, "reflectance_percent": {"450 nm": 51, "550 nm": 51, "633 nm": 53, "650 nm": 53}, "permittivity_at_633_nm": {"ε1": 5.1, "ε2": 23}, "interband_ε2": {"0.5 eV": 34, "0.75 eV": 20, "1 eV": 23, "1.25 eV": 30, "1.5 eV": 23, "2 eV": 22, "3 eV": 16, "5 eV": 7.9}, "colour_CIELAB": {"L*": 77, "a*": 1, "b*": 0, "C*": 1}, "sunlight_absorbed_by_an_opaque_piece_percent": 47, "daylight_through_a_10_nm_film_percent": 22, "width_of_hyperbolic_range_eV": 0.0, "absorption_of_a_small_sphere_in_water_um2_per_um3": {"400 to 700 nm": 13, "700 to 1350 nm": 4.5}, "mean_interband_ε2_from_800_to_2500_nm": 25}, "ground_state": {"method": "r²SCAN", "program": "dft", "energy_above_hull_meV_per_atom": 106, "magnetic_order": "none"}, "notes_on_the_results": {"notes": ["The free electrons' plasma energy is 2.59 eV (3.7 along a, 1.8 along b and 1.8 along c). The plasmon is given for light polarised along a, where the crystal conducts best. That polarisation's ε₁ first rises through zero at 0.81 eV, but with an ε₂ of 16 that is too damped to count as a plasmon. The lowest zero that is sharp, or has little loss, is the plasmon at 13.62 eV.", "Up to 8 eV, the mean ε₂ of the transitions between bands has a local peak of 31 at 1.2 eV. For light polarised along a, the ε₂ of the transitions between bands is already over 1 at 0.3 eV, the lowest energy that is looked at, so no onset is given. A clear window, in which it stays under 1 just above the plasmon, is looked for only where the plasmon lies under 5 eV.", "At 633 nm, depending on the polarisation, it reflects 52% along a, 55% along b and 52% along c, a contrast of 3 points.", "The absorption of a small sphere of it in water has no strong, clear peak between 0.5 and 5 eV, but rises to 60 μm² per μm³ by 5 eV. The sphere's plasmon needs ε₁ near −3.5 and a small ε₂.", "From 2.79 eV to 3.41 eV, ε₁ is negative for one polarisation and positive for another, and that is the widest of several such stretches. But to count as hyperbolic it has to be larger in size than ε₂ in both, and no such range is 0.05 eV wide. Within that stretch it comes nearest at 2.88 eV, where ε is −2.0 + 17i along a, −0.23 + 21i along b and 1.6 + 16i along c.", "The remaining notes are on the crystal's structure and ground state.", "The crystal lies 106 meV per atom above another structure of this formula, one from OQMD in space group Immm too but with its atoms arranged differently."]}, "run_times": {"this_property": ["r²SCAN single point with independent-particle optics (11 atoms, 240 k-points, 60-point k-mesh for the optics, 166 bands, k·p interpolation between the k-points): 89 s on 4 vCPUs (Intel Xeon)."]}}